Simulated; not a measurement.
{"formula": "Bi2Sb2Te3", "space_group": "R-3m", "property": "Mössbauer parameters", "of": {"nucleus": "121Sb"}, "method": {"name": "r²SCAN+rVV10", "program": "dft", "known_error": "In our tests its isomer shifts missed 16 measured ones by 0.5 mm/s on average, and its quadrupole couplings missed 83 measured ones of various elements, three of them Sb's, by 10% in the median."}, "notes": ["The parameters are for atoms at rest. Velocities are for the γ ray of 37.13 keV. The coupling is eQVzz, for the ground level's tabulated quadrupole moment Q of −543 mb (Stone, IAEA, INDC(NDS)-0833, 2021).", "The isomer shift is against InSb, from the density at the nucleus by a straight line that is fitted to the measured shifts of 16 sites. In our tests that line put InSb itself at +0.47 mm/s, and not at zero. How well it ranks similar crystals hasn't been tested.", "Spin–orbit coupling is left out, which can move the gradients at and beside Bi, Sb and Te. In our tests it moved some heavy elements' by next to nothing, and Bi's in Bi₂Se₃ by over half."], "caution": "The crystal's structure or ground state is in some doubt; see the notes after the results.", "values": {"sites": {"Sb": {"isomer_shift_mm_per_s": -6.0, "quadrupole_coupling_mm_per_s": -0.01, "Vzz_1e21_V_per_m2": 0.025, "asymmetry": 0, "Vzz_axis": "along c"}}}, "structure": {"cell": {"a": 4.372, "c": 42.358}, "sites": [["Bi", "6c", 0, 0, 0.1468], ["Sb", "6c", 0, 0, 0.2879], ["Te", "3a", 0, 0, 0], ["Te", "6c", 0, 0, 0.4181]], "relaxed_in": "r²SCAN+rVV10", "starting_structure": "a calculated one from the Materials Project"}, "ground_state": {"method": "r²SCAN+rVV10", "program": "dft", "energy_above_hull_meV_per_atom": 95, "magnetic_order": "none"}, "notes_on_the_results": {"notes": ["By Löwdin's projections, Sb's valence shell holds 1.93 s and 2.79 p electrons, of which the p orbital along the axis of Vzz holds 0.93 electrons, and the two across it 0.93 each on average. These counts move charge from anions to cations, so they compare only between sites with like neighbours, and to about 0.03 electron. In our tests an imbalance of under 0.2 electron followed the gradient poorly. In a few test crystals an s electron was worth about −19 mm/s of shift, and a p electron +1.", "The remaining notes are on the crystal's structure and ground state.", "The ground state's bands, in r²SCAN+rVV10, touch or overlap only slightly, and that functional can close a real gap."]}, "run_times": {"this_property": ["r²SCAN+rVV10 single point with electric field gradients (7 atoms, 196 k-points): 13 s on 4 vCPUs (AMD EPYC).", "r²SCAN+rVV10 single point (7 atoms, 196 k-points): 17 s on 4 vCPUs (AMD EPYC).", "Together these used 2.0 vCPU-minutes."]}}